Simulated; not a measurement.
{"formula": "AlV3O9", "space_group": "C2/c", "property": "point defect", "of": {"defect": "F on O's site", "site": ["O", "8f", 0.1693, 0.0355, 0.8476]}, "method": {"name": "r²SCAN supercell at one k-point, searched from several starting structures in PBEsol, corrected for its size, and set against HSE06's band edges", "program": "VASP 6.6.1, with our DFT code for the band edges and the permittivity, and pydefect 0.10.1 for the correction"}, "notes": ["The remaining notes are on the crystal's structure and ground state.", "In our tests on thirteen oxides of pentavalent V, the gap in r²SCAN was from 13% narrower than the measured one to 30% wider, and more often wider."], "caution": "Some of these results are doubtful; see the notes after them.", "structure": {"cell": {"a": 13.834, "b": 6.854, "c": 9.838, "beta": 125.85}, "sites": [["Al", "4c", 0.25, 0.25, 0], ["V", "4e", 0, 0.4858, 0.25], ["V", "8f", 0.1248, 0.1031, 0.1823], ["O", "4a", 0, 0, 0], ["O", "8f", 0.0734, 0.3337, 0.1939], ["O", "8f", 0.1033, 0.3762, 0.9076], ["O", "8f", 0.1693, 0.0355, 0.8476], ["O", "8f", 0.2333, 0.1294, 0.1586]], "relaxed_in": "r²SCAN", "starting_structure": "a calculated one from the Alexandria database"}, "values": {"host_band_gap_eV": 3.9, "stable_charges": [1, 0], "further_charges_may_be_stable": true, "transition_levels": [{"charges": "+1/0", "above_valence_band_eV": 2.78, "below_conduction_band_eV": 1.12}], "formation_energy_with_fermi_level_at_valence_band_top_eV": {"+1": -1.77, "0": 1.01, "-1": 5.71}, "formation_energy_with_fermi_level_in_mid_gap_eV": 0.18, "growth_for_these_energies": {"favours_the_defect": "most", "chemical_potentials_from_elements_at_0_K_eV": {"F": -3.04, "O": -1.4}, "in_equilibrium_with": ["the phases into which the crystal would decompose, in its place", "solid AlVO₄ from the Materials Project", "solid V₂O₅ from our own calculations", "solid AlF₃ from the Materials Project", "solid V₆O₁₃ from the Materials Project"]}, "unpaired_electrons": {"+1": 0, "0": 1}, "capture_of_a_carrier": {"charge_before": 0, "captures": "hole", "zero_phonon_line_eV": 2.78, "relaxation_energy_eV": 0.68, "mean_phonon_energy_meV": 104, "huang_rhys_factor": 6.6, "classical_barrier_to_nonradiative_capture_eV": 1.6, "emission_peak_if_radiative_eV": 2.09, "emission_width_at_300_K_eV": 0.64}}, "ground_state": {"method": "r²SCAN", "program": "our DFT code", "energy_above_hull_meV_per_atom": 7, "magnetic_order": "none"}, "notes_on_the_results": {"notes": ["Charges from +1 to −1 were calculated, in a supercell of 78 atoms whose images lie 9.8 Å apart. There, at one mean-value k-point, away from Γ, VASP relaxed 13 defect structures with PBEsol, and then, with r²SCAN, the best at each charge that the defect held. A relaxation stops, often at its first step in the second functional, once it is predicted to gain under 4 meV more in the first or 8 meV in the second, and that gain is counted. One that runs out of steps may have up to 50 meV left. The size correction (after Kumagai and Oba) uses a static permittivity of 8.2 to 9.3 by axis. Of three sites it is on the one that is lowest at a charge of +1, by 0.01 and 0.72 eV in PBEsol. Its other charges were started only there, and on another site its levels may differ. Of the five sites that O has, only three were calculated.", "Aligned by the mean electrostatic potential, HSE06's valence-band top lies 0.72 eV below r²SCAN's, and its conduction-band bottom 0.48 eV above r²SCAN's, whose gap is 2.70 eV with the supercell's settings. Unless it is said below, a deep level stays put while those edges move, so its depth changes by that edge's shift.", "At a charge of +1, it has 1 V at 1.79 Å and 1 Al at 2.10 Å, where O had 1 V at 1.66 Å and 1 Al at 1.92 Å. At a charge of 0, with one unpaired electron and 58% of the atoms' spin on one V, it has 1 V at 1.83 Å and 1 Al at 2.03 Å, where O had 1 V at 1.66 Å and 1 Al at 1.92 Å.", "These energies put the crystal 7 meV per atom above its competing phases of other formulas, which is within the functional's error, so it is taken as level with them, which narrows the chemical potentials' range or fixes them.", "At a charge of 0 the defect can capture a hole from the valence-band top, which frees 2.78 eV. The atoms then move, by 1.1 amu^½ Å in mass-weighted distance, and give 0.68 eV to phonons, so the emission peaks at 2.09 eV. Of that relaxation, 0.27 eV is the correction for the cell's size, mostly for the ions' polarisation beyond it. The motion and its forces are only those within the cell. By the forces that set off that motion, the phonons' mean energy is 104 meV, and so the Huang–Rhys factor is 6.6. That makes the band 0.63 eV wide at half its height in the cold, and 0.64 eV at 300 K. The two states' parabolas cross 1.6 eV up, which is the classical barrier to capture without light. Any error in HSE06's gap passes into these energies. Stiff modes rule the phonons' mean energy, so the Huang–Rhys factor is a lower bound. The hole is taken from its band's edge, though by this method it first traps itself in this crystal, by 0.43 eV, which would lower the zero-phonon line by as much. In our tests in GaN, this method's emission peaks were 0.15 to 0.9 eV too low.", "At a charge of −1 the extra electrons spread widely from each of the search's usual starting structures that settled in PBEsol, whose conduction band lies too low. So four distorted starting structures were relaxed again at a k-point where that band lies 0.11 eV higher. None gave a settled structure with those electrons localised in the gap. A DX centre isn't ruled out.", "F₂ and O₂ are taken as no richer than at 1000 K and 1 bar, and all else is at 0 K. With the Fermi level less than 1.77 eV above the valence-band top its energy is below zero, so it would form until it had pushed the Fermi level back.", "At a charge of −1, where it isn't stable, the last carriers may be the band's own, which only so small a cell holds near the defect. Only the nearest neighbours are listed, so longer bonds may be left out. In such a compound of V, HSE06's gap may be too wide as well as too narrow, and the levels' depths err with it. The edges' error also passes into the formation energies of charged states, and of those with a shallow or localised carrier."], "on_the_method": {"known_error": "Twenty donors' levels were 0.15 eV from measured ones on average, but the seven deeper than 0.1 eV were 0.4 off and the worst 1.4; formation energies were 0.5 eV off for Schottky and Frenkel pairs, nearly all in halides, and a like calculation of neutral oxygen vacancies was 0.8 eV off."}}, "run_times": {"this_property": ["Our DFT code, r²SCAN single point (26 atoms, 30 k-points): 6 s on 4 vCPUs (AMD EPYC 9R45).", "Our DFT code, HSE06 single point with band energies (26 atoms, 30 k-points, bands at 2 k-points): 2.6 min on 16 vCPUs (AMD EPYC).", "Our DFT code, r²SCAN single point with band energies (26 atoms, 60 k-points, bands at 4 k-points): 9 s on 16 vCPUs (AMD EPYC).", "Our DFT code, r²SCAN DFPT Γ-point phonons, permittivity and Born charges with their ground state (26 atoms, 45 k-points, further k-points of its own for the field's response): 61 s on 16 vCPUs (AMD EPYC).", "pydefect, finite-size charge corrections, 15 runs: 2 to 3 s each on 4 vCPUs, summing to 35 s.", "Its runs, timed or not, include those on the perfect crystal, and any on an element, but not those behind its hull of competing phases."]}}